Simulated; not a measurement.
{"step": "Si• + NH₃ → Si–NH₂ + H", "site": "a dangling bond on Si, backed by three Si (a centre of the Pb family)", "place": "0.8 Å into the Si from interface 1, Si(001) under Si₂N₂O", "stack": "Si₂N₂O on Si(001)", "series": ["a molecule that passivates one dangling bond and frees an H atom (at H119, a dangling bond on Si, backed by three Si (a centre of the Pb family)) in a stack of Si₂N₂O on Si(001), by the molecule", "the step X• + NH₃ → X–NH₂ + H (X is the site's own atom), at the dangling bonds in a stack of Si₂N₂O on Si(001)"], "model": "The clean cell has 244 atoms and is 11.5 × 11.5 Å in the plane. It repeats 18 Å of Si and 10 Å of amorphous Si₂N₂O, with no vacuum. In the plane the Si has r²SCAN's lattice constant (a = 5.444 Å). The film is one small, fully bonded network of about 2.9 g/cm³, which stands in for the glass. The channel's atoms with one, two and three bonds to O or N number 2, 6 and 1 at interface 1, and 2, 6 and 1 at interface 2. The cell is one of 48 networks that were annealed by switching bonds under a model of springs, with eight H atoms on chosen sorts of site. The learned potential PET-MAD relaxed the lowest, and r²SCAN chose among eight for a low energy, a clean gap, a small field in the channel and a usual density. The first choice broke bonds as it aged, and this is a later one. The cell was aged until 47 anneals and pushes with PET-MAD proposed nothing that r²SCAN put 0.01 eV lower. r²SCAN then relaxed its atoms and its period. A real interface has many local structures, and this is only one.", "method": "Plane-wave PAW DFT in our DFT code, with waves that fade out about a cutoff of 510 eV and end at 561, the one k-point (¼, ¼, ¼) and 0.01 eV of Gaussian smearing. A model of springs sketched routes for this step, with its possible partners and the sides from which they meet. PET-MAD and another learned potential followed those, and proposed 8 routes. The meta-GGA r²SCAN took a single point at each one's top, and relaxed the ends of each, with all atoms free in a fixed lattice. It ran a climbing-image nudged elastic band of five inner images on 3 of them, and the one with about the lowest top is given, with a preference for the named bonds and for low ends. The screened hybrid HSE06 then relaxed that route's ends and band again. The values in the double range-separated hybrid HISS and the long-range corrected hybrid LC-ωPBE are single points on HSE06's structures. The values in r²SCAN+rVV10 and the GGA RPBE are single points on r²SCAN's structures. The periodic images of each stage's fitted dipole are removed by this study's own model of layered dielectrics. Every functional's start, top and end were solved with a search for lower electronic states. This is one step at one site of one model, and another mechanism can be lower. The energies have no vibrations, tunnelling or temperature.", "known_errors": "Against 10 measured activation energies of H₂'s reaction with dangling bonds and of the H's loss, with zero-point terms, HSE06 was 0.35 eV off on average (16% of their size). That missed our marks, but beat predicting no change between like cases. The others' mean misses were: HISS 0.36 eV (17%), r²SCAN 0.39 eV (18%). At the Si and Ge of a channel, its barriers counted from H₂ in the gas were on average 0.33 eV too low (21%), and its energies to free an H atom 0.48 eV too high (18%). Some of the measured barriers count from H₂ dissolved in the oxide, which could move that first error by 0.1 eV (6%) either way. Those are all in Si, SiGe, SiC or SiO₂, and no other material's, passivant's or step's energy was checked. In 162 cases drawn at random, a wider search from another seed found a top over 0.1 eV lower in r²SCAN for 11, by up to 1.05 eV (65% of its barrier). In 124 cases, VASP's r²SCAN barrier on the same structures differed by 0.01 eV on average (0.9%). A site alone was relaxed once from the clean stack's structure, with no search for lower forms. ", "notes": ["In HSE06 the step between the relaxed ends differs from its name, as Si104–N128 also forms, Si190–N245 also forms and Si115–N245 is bonded at both ends.", "In HSE06 and r²SCAN the H that is given off ends bonded to Si189, and not as a free atom.", "In r²SCAN the step between the relaxed ends differs from its name, as Si190–N245 also forms and Si115–N245 is bonded at both ends.", "In r²SCAN another route's end, with the products placed otherwise, lies 0.14 eV under this one's, so the barrier from there is that much higher.", "The two paths differ in whether N128–Si189 and Si104–N128 change, so some of the functionals' spread may come from that.", "HSE06's end relaxed to another structure than r²SCAN's, with an atom over 0.7 Å away, so their reaction energies and the barriers from there can't be compared.", "In HSE06, HISS, LC-ωPBE, r²SCAN, r²SCAN+rVV10 and RPBE the start has an electron in the stack's own bands, or on atoms further from the site. Its energy then may depend on this thin cell, so no barrier or reaction energy uses it.", "In HSE06, HISS, LC-ωPBE, r²SCAN, r²SCAN+rVV10 and RPBE the end has a hole in the stack's own bands, or on atoms further from the site. Its energy then may depend on this thin cell, so no barrier or reaction energy uses it."], "conventions": "The reaction energy is the end's less the start's. Each is this route's own local minimum, with the reactants or the products side by side, and their lowest form can lie well under it. Atoms keep their numbers in the clean stack, but for added ones and the site's own H, which follow those, and z runs across the layers. Each near atom is given in one periodic image, so a bond may cross the cell's edge. An IAO charge is an atom's charge in our DFT code's intrinsic atomic orbitals.", "bonds_in_HSE06": {"broken": ["N128–Si189", "N245–H248"], "formed": ["Si104–N128", "Si189–H248", "Si190–N245"]}, "eV over the neutral dangling bond alone and NH₃ in the gas": {"top": {"HSE06": 1.69, "HISS": 1.74, "LC-ωPBE": 1.76, "r²SCAN": 1.33, "r²SCAN+rVV10": 1.06, "RPBE": 2.21}}, "agreement_of_the_functionals": "The hybrids' path and the others' join different structures, so their values can't be compared.", "paths": {"HSE06": {"distance_along_it_angstrom": [0.0, 1.0, 1.93, 3.05, 4.2, 5.39, 6.48], "uncorrected_energy_eV": [0.0, 0.24, 1.36, 0.73, 0.37, -0.23, -0.8], "lengths_angstrom": {"Si104–N128": [3.37, 3.36, 3.29, 3.14, 3.11, 2.33, 1.8], "N128–Si189": [1.75, 1.76, 1.81, 1.89, 1.95, 2.92, 3.35], "Si189–H248": [3.24, 2.63, 1.68, 1.47, 1.48, 1.47, 1.47], "Si190–N245": [2.89, 2.95, 2.91, 2.43, 1.99, 1.98, 1.97], "N245–H248": [1.02, 1.02, 1.8, 2.42, 2.42, 2.83, 2.94]}}, "r²SCAN": {"distance_along_it_angstrom": [0.0, 0.95, 1.66, 2.36, 3.16, 3.88, 4.67], "uncorrected_energy_eV": [0.0, 0.29, 1.14, 0.64, 0.36, 0.09, 0.0], "lengths_angstrom": {"Si115–N245": [1.86, 1.9, 1.8, 1.73, 1.77, 1.81, 1.82], "Si189–H248": [3.12, 2.51, 1.75, 1.47, 1.47, 1.48, 1.48], "Si190–N245": [2.9, 2.96, 2.92, 2.85, 2.4, 2.04, 1.98], "N245–H248": [1.02, 1.02, 1.61, 2.28, 2.42, 2.39, 2.4]}}}, "hydrogen's_vibrations_in_r²SCAN": {"moving_atoms_with_all_others_held": ["H248"], "harmonic_modes_per_cm": {"start": [1092, 1217, 3271], "top": ["403i", 947, 1203], "end": [824, 1145, 2157]}, "zero_point_energy_to_add_eV": {"barrier": {"H": -0.213, "D": -0.15}, "reverse_barrier": {"H": -0.123, "D": -0.087}, "reaction_energy": {"H": -0.09, "D": -0.064}}}, "electrons_in_HSE06": {"gap of Si, eV": 1.13, "start": {"iao_charges": {"N245": -0.7, "H246": 0.32, "H247": 0.33, "H248": 0.33, "Si115": 0.28}, "hirshfeld_spins": {"Si115": 0.05, "Si118": 0.03, "Si106": 0.03, "Si100": 0.03}}, "top": {"iao_charges": {"N245": -0.73, "H246": 0.3, "H247": 0.3, "H248": -0.05, "Si115": 0.39}, "hirshfeld_spins": {"N245": 0.26, "H248": 0.19, "Si189": 0.14, "N128": 0.07}, "localised orbitals over the valence edge of Si": [{"eV": 0.52, "spin": "down", "filling": 0.0, "largest_shares": {"H248": 0.27, "N245": 0.19, "Si189": 0.06, "N128": 0.06}}]}, "end": {"iao_charges": {"N245": -0.77, "H246": 0.31, "H247": 0.31, "H248": -0.15, "Si115": 0.35}, "hirshfeld_spins": {"Si112": 0.29, "Si94": 0.09, "Si84": 0.08, "Si103": 0.08}}}, "ends_in_HSE06": {"start": [{"atom": "N245", "bonds_angstrom": {"H247": 1.018, "H248": 1.022, "H246": 1.036, "Si115": 1.857}, "bond_angles_degrees": [107.7, 108.3, 109.0, 110.0, 110.8, 110.9]}, {"atom": "H246", "bonds_angstrom": {"N245": 1.036}}, {"atom": "H247", "bonds_angstrom": {"N245": 1.018}}, {"atom": "H248", "bonds_angstrom": {"N245": 1.022}}, {"atom": "Si115", "bonds_angstrom": {"N245": 1.857, "Si100": 2.339, "Si118": 2.423, "Si106": 2.426}, "bond_angles_degrees": [93.5, 96.4, 107.3, 114.2, 117.7, 123.2]}], "end": [{"atom": "N245", "bonds_angstrom": {"H247": 1.015, "H246": 1.018, "Si115": 1.837, "Si190": 1.97}, "bond_angles_degrees": [103.7, 104.1, 104.3, 106.0, 106.4, 130.5]}, {"atom": "H246", "bonds_angstrom": {"N245": 1.018}}, {"atom": "H247", "bonds_angstrom": {"N245": 1.015}}, {"atom": "H248", "bonds_angstrom": {"Si189": 1.471}}, {"atom": "Si115", "bonds_angstrom": {"N245": 1.837, "Si100": 2.369, "Si106": 2.427, "Si118": 2.458}, "bond_angles_degrees": [99.5, 102.5, 107.9, 110.5, 115.6, 118.8]}]}, "near_atoms_in_HSE06_angstrom": {"start": {"H248": [-1.16, 0.41, -0.63], "Si189": [1.77, 0.03, 0.7], "N245": [-1.22, 1.37, -0.28], "H247": [-0.29, 1.63, 0.06], "O237": [1.55, 1.34, -0.25], "H246": [-1.91, 1.39, 0.49], "N161": [0.78, 0.33, 2.18], "N128": [1.95, -1.51, -0.11], "O239": [-1.44, -1.05, 1.76], "O236": [-2.28, -1.15, -0.67], "Si190": [-2.75, -0.82, 0.84], "Si196": [-0.7, -0.14, 2.88], "Si115": [-1.78, 2.5, -1.64], "Si109": [1.86, 2.5, -1.43], "N146": [3.39, -0.14, 1.27], "Si100": [0.1, 2.06, -2.97], "Si112": [1.84, -2.61, -1.47], "N136": [-3.32, 0.78, 1.27], "O224": [-1.53, 1.28, 3.04], "Si117": [-2.19, -2.57, -1.57], "Si199": [3.31, -1.85, 1.01], "N155": [1.33, 3.13, 2.04], "N141": [2.52, -3.1, 1.9], "Si177": [-3.14, 1.05, 3.0], "N157": [1.7, 4.14, -0.7], "Si216": [1.12, 4.4, 0.95], "Si118": [-1.76, 4.53, -0.31], "Si106": [-3.73, 1.73, -2.85], "N138": [-0.52, 4.89, 0.91], "Si184": [-4.93, 1.06, 0.8], "Si104": [3.8, -2.27, -2.82]}, "top, those over 0.1 Å from the start": {"H248": [0.0, 0.0, 0.0], "Si189": [1.56, 0.0, 0.6], "N245": [-1.06, 1.45, -0.05], "H247": [-0.17, 1.87, 0.22], "O237": [1.76, 1.44, -0.19], "H246": [-1.68, 1.47, 0.76], "N128": [2.0, -1.55, -0.21], "Si115": [-1.72, 2.32, -1.45], "N146": [3.24, -0.15, 1.27]}, "end, those over 0.1 Å from the start": {"H248": [0.74, -1.0, 0.26], "Si189": [1.44, 0.13, 0.89], "N245": [-1.47, 0.88, -0.16], "H247": [-0.71, 0.35, -0.57], "O237": [1.36, 1.42, -0.11], "H246": [-1.07, 1.41, 0.62], "N161": [0.67, 0.48, 2.4], "N128": [2.99, -2.06, -1.12], "O239": [-1.48, -0.88, 1.84], "O236": [-2.29, -1.33, -0.67], "Si190": [-2.6, -0.48, 0.71], "Si196": [-0.83, 0.0, 3.03], "Si115": [-1.9, 2.18, -1.39], "Si109": [1.73, 2.42, -1.36], "N146": [3.13, -0.21, 1.05], "Si100": [-0.06, 1.96, -2.86], "Si112": [1.82, -3.13, -1.83], "N136": [-3.45, 0.95, 1.41], "O224": [-1.65, 1.41, 3.23], "Si117": [-2.18, -2.7, -1.52], "Si199": [3.41, -1.89, 0.59], "N155": [1.3, 3.22, 2.14], "N141": [2.4, -2.95, 1.57], "Si177": [-3.26, 1.12, 3.1], "N157": [1.61, 4.05, -0.69], "Si118": [-1.83, 4.36, -0.24], "Si104": [4.07, -2.08, -2.55]}}, "other_routes_in_r²SCAN": ["Its top lies 0.66 eV over the given one's, and in it Si190–N245 also forms and Si115–N245 doesn't change as named.", "Its top lies 0.00 eV over the given one's, and in it Si190–N245 also forms and Si115–N245 doesn't change as named."], "run_times": ["r²SCAN relaxation in our DFT code (244 atoms): 43 s on 16 vCPUs (AMD EPYC).", "r²SCAN single point with a search for lower states in our DFT code, 2 runs (243 to 244 atoms): 87 to 503 s each on 16 vCPUs (AMD EPYC, Intel Xeon).", "sketches of the reaction's routes from a model of springs: 5 s on 2 vCPUs (AMD EPYC).", "searches for saddles and their ends with a learned potential, and not DFT (247 atoms): 93 s on one shared H100.", "r²SCAN single point in our DFT code, 8 runs (247 atoms): 77 to 154 s each on 16 vCPUs (AMD EPYC, Intel Xeon).", "r²SCAN relaxation of a reaction's end in our DFT code, 14 runs (243 to 247 atoms): 133 to 766 s each on 16 vCPUs (AMD EPYC, AMD EPYC 9755, Intel Xeon).", "search of the reaction's routes with the learned potential PET-MAD (247 atoms): 1,218 s on 16 vCPUs (Intel Xeon).", "r²SCAN relaxation of a reaction's end in our DFT code, 3 runs (247 atoms): 16 to 26 s each on one H100.", "r²SCAN elastic band in our DFT code, 3 runs (247 atoms): 103 to 135 s each on one H100.", "r²SCAN single point with a search for lower states in our DFT code, 3 runs (247 atoms): 12 to 19 s each on one H100.", "HSE06 relaxation in our DFT code (244 atoms): 251 s on 16 vCPUs (AMD EPYC).", "HSE06 single point with a search for lower states in our DFT code (244 atoms): 364 s on 32 vCPUs (AMD EPYC).", "HSE06 relaxation of a reaction's end in our DFT code, 3 runs (243 to 247 atoms): 22 to 45 s each on one H100.", "HSE06 elastic band in our DFT code (247 atoms): 293 s on one H100.", "HSE06 single point with a search for lower states in our DFT code, 4 runs (243 to 247 atoms): 28 to 44 s each on one H100.", "HISS single point with a search for lower states in our DFT code, 4 runs (243 to 247 atoms): 43 to 61 s each on one H100.", "HISS single point with a search for lower states in our DFT code (244 atoms): 365 s on 32 vCPUs (AMD EPYC).", "RPBE single point with a search for lower states in our DFT code, 3 runs (247 atoms): 12 to 14 s each on one H100.", "RPBE single point with a search for lower states in our DFT code, 2 runs (243 to 244 atoms): 56 to 398 s each on 16 vCPUs (AMD EPYC, Intel Xeon).", "r²SCAN+rVV10 single point with a search for lower states in our DFT code, 3 runs (247 atoms): 15 to 23 s each on one H100.", "r²SCAN+rVV10 single point with a search for lower states in our DFT code, 2 runs (243 to 244 atoms): 101 to 212 s each on 16 vCPUs (AMD EPYC, Intel Xeon).", "LC-ωPBE single point with a search for lower states in our DFT code, 4 runs (243 to 247 atoms): 64 to 120 s each on one H100.", "LC-ωPBE single point with a search for lower states in our DFT code (244 atoms): 57 s on one H200.", "r²SCAN displacements of hydrogen in our DFT code, 3 runs (247 atoms): 184 to 408 s each on 16 vCPUs (AMD EPYC, Intel Xeon)."]}